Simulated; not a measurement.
{"formula": "La5Si3", "space_group": "I4/mcm", "property": "phonon-limited electrical resistivity", "method": {"name": "An attempt at harmonic phonons and their coupling to each spin's electrons by linear response in PBEsol, without spin–orbit coupling", "program": "dft", "known_error": "It leaves out magnons and disorder of the spins, and in our tests it gave 0.24 to 0.79 times the measured resistivities of seven magnets that are ordered at 300 K, and Fe's current a polarisation of 21%, against 77% measured in a film (arXiv:2412.20531)."}, "notes": ["It's in PBEsol since we don't run r²SCAN's linear response on magnets.", "The remaining notes are on the crystal's structure and ground state.", "r²SCAN can give a metal moments that are too large, or that the real one lacks, and can choose the wrong order."], "caution": "The crystal's structure or ground state is in some doubt; see the notes after the results.", "structure": {"cell": {"a": 8.035, "c": 14.037}, "sites": [["La", "4c", 0, 0, 0], ["La", "16l", 0.1789, 0.6789, 0.1471], ["Si", "4a", 0, 0, 0.25], ["Si", "8h", 0.3887, 0.8887, 0]], "relaxed_in": "r²SCAN", "starting_structure": "a measured one from the Crystallography Open Database"}, "values": {"resistivity_300K_microohm_cm": null}, "ground_state": {"method": "r²SCAN", "program": "dft", "energy_above_hull_meV_per_atom": 0, "magnetic_order": "ferromagnetic"}, "notes_on_the_results": {"notes": ["No value is given. PBEsol loses its moments, so the response would be of another state than the ground state's. Either state may be the real one.", "The remaining notes are on the crystal's structure and ground state.", "Learned potentials relaxed some other structures of this formula and put them higher, and DFT didn't calculate them, so one may still be lower."]}, "run_times": {"this_property": ["PBEsol single point, 2 runs (16 atoms): 12 s (3×3×3 k-mesh, spin-polarised) and 26 s (200 k-points) on 4 vCPUs (Intel Xeon).", "PBEsol single point (16 atoms, 200 k-points, spin-polarised): 10 s on 16 vCPUs (AMD EPYC).", "PBEsol relaxation (16 atoms, 5×5×5 k-mesh, 6 steps): 7 s on 16 vCPUs (AMD EPYC).", "Together these used 7.1 vCPU-minutes."]}}